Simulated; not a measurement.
{"formula": "RbCaMn2Br8", "space_group": "P-3", "property": "magnetic ground state among collinear orders", "method": {"name": "r²SCAN+U+rVV10 (U = 1.7 eV on Mn)", "program": "dft", "known_error": "On oxides and halides with a U in our tests, it told rightly whether a magnet has a net moment or is an antiferromagnet in 158 of 184, missed measured ordered moments by 0.3 μB on average, and gave an order to 10 of 11 that really have none. Its competing phases and elements may have used any of our builds. Put on one zero, their energies agreed within 0.13 meV per atom in nine of ten, but about one magnetic run in fifty ended in another state."}, "notes": ["The moments are spins alone, and a site's is that within a sphere whose radius is about 0.4 of its atom's shortest bond.", "A label such as Br1 counts that element's sites, in the structure's order.", "The polarisation is averaged over about 0.1 eV."], "caution": "Some of these results are doubtful; see the notes after them.", "structure": {"cell": {"a": 6.798, "c": 9.716}, "sites": [["Rb", "1a", 0, 0, 0], ["Ca", "1b", 0, 0, 0.5], ["Mn", "2d", "1/3", "2/3", 0.2487], ["Br", "2d", "1/3", "2/3", -0.0028], ["Br", "6g", 0.0218, 0.3442, 0.6794]], "relaxed_in": "r²SCAN+U+rVV10 (U = 1.7 eV on Mn)", "starting_structure": "a calculated one from the Alexandria database"}, "values": {"magnetic_order": "ferromagnetic", "kind_of_order_is_decided_in_this_method": true, "net_moment_μB_per_formula_unit": 9.0, "magnetisation_T": 0.27, "site_moments_μB": {"Mn": 4.28, "Br1": -0.09}, "spin_polarisation_at_fermi_level_percent": 100, "whole_band_gap_of_the_insulating_spin_eV": 4.69, "list_of_orders": [{"order": "parallel spins", "energy_meV_per_magnetic_atom": 0}, {"order": "spins opposed in none of the Mn–Mn pairs at 6.23 Å and all at 6.26 Å", "energy_meV_per_magnetic_atom": 11.3}, {"order": "spins opposed in 1/3 of the Mn–Mn pairs at 6.23 Å and 1/3 at 6.26 Å", "energy_meV_per_magnetic_atom": 31}, {"order": "spins opposed in 1/3 of the Mn–Mn pairs at 6.23 Å and 2/3 at 6.26 Å", "energy_meV_per_magnetic_atom": 32}, {"order": "spins opposed in all of the Mn–Mn pairs at 6.23 Å and none at 6.26 Å", "energy_meV_per_magnetic_atom": 46}]}, "ground_state": {"method": "r²SCAN+U+rVV10", "program": "dft", "energy_above_hull_meV_per_atom": 117}, "notes_on_the_results": {"notes": ["By their coarse meshes of k-points, the list's energies can be several meV off.", "This is the lowest state found from ten collinear starts. The list's distances and energies, per Mn, are from rougher runs with fewer k-points, on the structure relaxed from parallel spins. With the two compared states relaxed and with the full k-points, the best other state lies 8.1 meV per Mn higher. The list leaves out further states, from +41 up.", "The electrons with a U may settle in several states, and this is the lowest that a search found in this cell.", "The ground state's Fermi level lies about 0.1 eV below a gap of about 4.0 eV, with 1 hole between them for every 12 atoms. It is a half-metal, with its gap in the minority spin.", "The crystal comes out as a metal with its U, which suits insulators: a U favours moments, and an order of charges or orbitals that would open a gap can be missed."]}}